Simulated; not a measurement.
{"material": "amorphous Sn₄₈In₃₈Ge₁₄ oxide", "family": "amorphous oxide semiconductors", "design": {"base": "Sn", "second": "In", "second_percent": 38, "third": "Ge", "third_percent": 14, "fourth": null, "fourth_percent": 0}, "nominal_atomic_percent": {"Ge": 4.98, "In": 13.52, "O": 64.41, "Sn": 17.08}, "method": "The learned potential PET-MAD-S 1.6 cooled 6 melts of about 101 atoms (starting temperature 3400 to 3800 K) at 74 to 85 K/ps, with its pressure corrected to DFT's, to 45% of their starting temperature, and then to 300 K in a few ps. r²SCAN+rVV10 then relaxed each glass's atoms and volume at 0 K. Springs kept the hot anions from pairing. So fast a quench leaves more disorder than a real glass has, and the composition may really crystallise or unmix. VASP then calculated the cells in r²SCAN+rVV10 at one k-point, without spin. A cell counts as relaxed if no force is over 0.15 eV/Å. A learned potential proposes how the ions follow a strain or a field, and directions in which it slides are pinned. That can leave one cell's modulus a fifth too high. The moduli are Voigt's averages, an upper bound. Neighbours are counted within 1.32 times the cation's usual distance to its three nearest anions, and their means are over the cations. The mean bond length averages each kind of bond's median. The formation energy is from the elements' crystals and molecules, whose runs had their own cutoff and k-meshes, with no correction. The electrons' responses are plain r²SCAN's. ε∞ is from our DFT code, by perturbation theory on a 3×3×3 mesh, with the cells as VASP had relaxed them. The ions' part of κ is VASP's, with Born charges from a finite field at one k-point. The spectrum is VASP's, of independent electrons on a 3×3×3 mesh, with the empty bands raised by HSE06's shift. Tauc's line is fitted where α is 30,000 to 200,000 per cm, and no gap is given where it ends well below the cells' lowest transitions. The index is at 633 nm, from our DFT code's ε∞, with that spectrum's dispersion.", "check_against_measurements": {"summary": "Against measurements on dense films and bulk glasses of oxides and oxynitrides, this method's mean error, and its root-mean-square error in a change, were: density 1% low and 5% (45 cases); Young's modulus 18% low and 21% (29 cases); index 1% high and 3% (34 cases); dielectric constant κ 3% low and 37% (76 cases); Tauc gap 13% low and 23% (31 cases, and 1 with no value). Over amorphous materials of all sorts, they were 1% high and 2% for 50 bond lengths, and 1% high and 13% for 53 coordination numbers. No formation energy or thermal conductivity was compared. Those cases had ε∞ from VASP's finite field at one k-point, so the index and κ with our DFT code's ε∞ haven't been compared with measurements.", "properties": {"density": {"bar": "met", "least_change_taken_as_resolved": "12%"}, "Young's modulus": {"bar": "missed, with an error in a change of 21% (23% among films), against a bar of 11% and 64% for predicting no change", "least_change_taken_as_resolved": "26%"}, "refractive index": {"bar": "missed, with an error in a change of 4.1% among films, against a bar of 3.5% and 19% for predicting no change", "least_change_taken_as_resolved": "7%"}, "dielectric constant κ": {"bar": "missed, with an error in a change of 37% (45% among films), against a bar of 15% and 90% for predicting no change", "least_change_taken_as_resolved": "57%"}, "mean bond length": {"bar": "missed, with an error in a change of 2.7% among films, against a bar of 2% and 22% for predicting no change", "least_change_taken_as_resolved": "4%"}, "mean coordination number": {"bar": "missed, with an error in a change of 13% (15% among films), against a bar of 10% and 69% for predicting no change", "least_change_taken_as_resolved": "17%"}}}, "density_g_per_cm3": {"mean": 6.351, "standard_error": 0.017, "cells": 6}, "youngs_modulus_gpa": {"mean": 106.657, "standard_error": 2.681, "cells": 6}, "refractive_index": {"mean": 2.087, "standard_error": 0.005, "cells": 4}, "static_dielectric_constant": {"mean": 14.617, "standard_error": 0.427, "cells": 4}, "mean_coordination": {"mean": 5.565, "standard_error": 0.018, "cells": 6}, "mean_bond_length_angstrom": {"mean": 2.068, "standard_error": 0.003, "cells": 6}, "formation_energy_ev_per_atom": {"mean": -1.76, "standard_error": 0.003, "cells": 6}, "reuss_lower_bound_on_youngs_modulus_gpa": 90.763, "neighbours": {"Ge": {"O": {"number": 4.567, "median_distance_angstrom": 1.798}}, "In": {"O": {"number": 5.634, "median_distance_angstrom": 2.161}}, "O": {"Ge": {"number": 0.35, "median_distance_angstrom": 1.798}, "In": {"number": 1.182, "median_distance_angstrom": 2.161}, "Sn": {"number": 1.542, "median_distance_angstrom": 2.058}}, "Sn": {"O": {"number": 5.798, "median_distance_angstrom": 2.058}}}, "notes_on_the_results": {"remarks": ["HSE06's highest filled and lowest empty levels at Γ, which may be a defect's, lie 2.50, 2.56, 2.31, 2.33 eV apart in the cells. It puts the six levels on each side of the gap 1.12 eV further apart, on average, than r²SCAN does.", "No Tauc gap is given, since the fitted line ends below the cells' lowest transitions.", "The cells' own indices are 2.091, 2.073, 2.099, 2.085, and those cells' mean density is 6.340 g/cm³."]}, "run_times": ["r²SCAN response to a field in our DFT code, 4 runs (101 to 104 atoms): 29 to 33 s each on one H100."]}